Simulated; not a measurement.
{"formula": "ZrIBr", "space_group": "P2_1/m", "property": "band gap", "method": {"name": "HSE06, without phonons or spin–orbit coupling, but for the values that name the coupling", "program": "dft", "known_error": "In our tests on 27 semiconductors to which it gave under 1 eV, HSE06 missed the measured gap by 0.2 eV on average."}, "notes": ["HSE06's band edges were sought on its k-mesh, at points where the ground state's bands lie at or near their edges, and where its own levels pointed to a narrower gap. So a place that symmetry doesn't fix is usually taken from those bands, and is only rough.", "The change that spin–orbit coupling makes to the gap is from HSE06 made self-consistent with it.", "Coordinates of k are in the reciprocal axes of the conventional cell."], "structure": {"cell": {"a": 6.709, "b": 3.625, "c": 7.123, "beta": 91.17}, "sites": [["Zr", "2e", 0.1866, 0.25, 0.0061], ["I", "2e", 0.5829, 0.25, 0.2384], ["Br", "2e", 0.9113, 0.25, 0.7163]], "relaxed_in": "r²SCAN+rVV10", "starting_structure": "a calculated one from the Alexandria database"}, "values": {"band_gap_eV": 0.6, "gap_type": "indirect", "valence_top_at": "near k = (0, 0.15, 0.5)", "conduction_bottom_at": "near k = (0.48, 0.16, −0.03)", "least_direct_gap_eV": 0.71, "least_direct_gap_at": "near k = (0, 0.16, 0.5)", "band_gap_with_spin_orbit_eV": 0.6, "least_direct_gap_with_spin_orbit_eV": 0.72}, "ground_state": {"method": "r²SCAN+rVV10", "program": "dft", "energy_above_hull_meV_per_atom": 31, "band_gap_eV": 0.21, "band_gap_with_spin_orbit_eV": 0.22, "magnetic_order": "none"}, "notes_on_the_results": {"notes": ["The coupling changes the ground state's gap by at most a third, and on average narrows its direct gaps by under a third of the least one, so the bands are taken not to be inverted by it."]}, "run_times": {"this_property": ["HSE06 single point with band energies, 7 runs (6 atoms): from 13 s (48 k-points, bands at 6 k-points) to 18 s (96 k-points, bands at 7 k-points) on 16 vCPUs, summing to 1.8 min.", "HSE06+SOC single point with band energies, 2 runs (6 atoms, 72 k-points): 1.7 min (bands at 3 k-points) and 1.9 min (bands at 9 k-points) on 16 vCPUs (AMD EPYC).", "Together these used 85 vCPU-minutes."]}}